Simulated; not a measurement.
{"formula": "YNiSb", "space_group": "F-43m", "property": "relaxed structure and ground state", "method": {"name": "r²SCAN+rVV10", "program": "dft", "spin_orbit_shift_from": {"band gap": "r²SCAN+rVV10+SOC", "formation energy": "r²SCAN+rVV10+SOC"}, "in_general": "The crystal is relaxed with density functional theory in a plane-wave PAW code, using r²SCAN+rVV10, with spin. That is r²SCAN, a meta-GGA functional, with the nonlocal rVV10 term for dispersion forces. DFT starts from a learned potential's guess (PET-MAD or PET-OMat) where that lies near the starting structure, and from the starting structure too where the guess goes far. A few collinear magnetic orders are tried wherever a moment survives, and the relaxation keeps the starting symmetry unless such an order lowers it. All this is at 0 K, for perfectly ordered crystals, without zero-point energy, spin–orbit coupling or a Hubbard U."}, "structure": {"cell": {"a": 6.306}, "sites": [["Y", "4a", 0, 0, 0], ["Ni", "4c", 0.25, 0.25, 0.25], ["Sb", "4b", 0.5, 0.5, 0.5]], "relaxed_in": "r²SCAN+rVV10", "starting_structure": "a measured one from the Crystallography Open Database", "before_relaxation": {"space_group": "F-43m", "cell": {"a": 6.312}, "sites": [["Y", "4a", 0, 0, 0], ["Ni", "4c", 0.25, 0.25, 0.25], ["Sb", "4b", 0.5, 0.5, 0.5]]}}, "values": {"volume_Å3_per_atom": 20.9, "density_g_per_cm3": 7.13, "formation_energy_eV_per_atom": -0.997, "cohesive_energy_eV_per_atom": 5.01, "band_gap_eV": 0.4, "least_direct_gap_eV": 1.31, "formation_energy_with_spin_orbit_eV_per_atom": -0.995, "band_gap_with_spin_orbit_eV": 0.36, "magnetic_order": "none"}, "measured": ["Measured at an unlisted temperature: a = 6.312 Å (Proc. Rare Earth Res. Conf., 11th 2, 642, 1974; COD 1523479). The relaxed volume is 0.3% smaller."], "notes_on_the_results": {"notes": ["Relaxed YNiSb: space group F-43m, 3 atoms in the primitive cell, 20.90 Å³ per atom, 7.13 g/cm³", "Neighbours: Y has 4 Ni at 2.73 Å and 6 Sb at 3.15 Å. Ni has 4 Sb at 2.73 Å and 4 Y at 2.73 Å. Sb has 4 Ni at 2.73 Å and 6 Y at 3.15 Å.", "Formation energy: −0.997 eV per atom, from hcp Y (space group P6_3/mmc, ferromagnetic in r²SCAN+rVV10, unlike the real metal; the moments lower it by about 40 meV per atom), ferromagnetic fcc Ni (space group Fm-3m) and rhombohedral Sb (space group R-3m).", "Magnetism: no moments survive from a start with parallel spins.", "Band gap (r²SCAN+rVV10): 0.40 eV, indirect, from Γ to X. The least direct gap is 1.31 eV, at a point near k = (0.17, 0.06, 0). Here k is in the reciprocal axes of the conventional cell.", "Band gap in r²SCAN+rVV10, with spin–orbit coupling: 0.36 eV, against 0.40 eV without it. With it the least direct gap is 1.18 eV.", "In r²SCAN+rVV10 the coupling raises the formation energy by 0.002 eV per atom, to −0.995."]}, "run_times": {"this_calculation": ["r²SCAN+rVV10 single point, 4 runs (3 atoms): from 5 s (864 k-points) to 12 s (5×5×5 k-mesh, spin-polarised) on 4 vCPUs, summing to 30 s.", "r²SCAN+rVV10 relaxation (3 atoms, 7×7×7 k-mesh, 4 steps): 15 s on 4 vCPUs (Intel Xeon).", "r²SCAN+rVV10 single point with band energies, 3 runs (3 atoms, 7×7×7 k-mesh): from 4 s (bands at 11 k-points) to 6 s (bands at 73 k-points) on 4 vCPUs (AMD EPYC), summing to 14 s.", "r²SCAN+rVV10+SOC single point with band energies (3 atoms, 6×6×6 k-mesh, bands at 10 k-points): 15 s on 4 vCPUs (Intel Xeon).", "Together these used 4.9 vCPU-minutes."]}}